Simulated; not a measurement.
{"material": "amorphous Al₈₀Sc₂₀ oxynitride with 35% N", "family": "amorphous high-κ oxides", "design": {"base": "Al", "second": "Sc", "second_percent": 20, "third": null, "third_percent": 0, "fourth": null, "fourth_percent": 0, "nitrogen": 35}, "nominal_atomic_percent": {"Al": 35.14, "N": 19.63, "O": 36.45, "Sc": 8.79}, "method": "The learned potential PET-MAD-S 1.6 cooled 6 melts of about 99 atoms (starting temperature 3400 to 3900 K) at 75 to 86 K/ps, with its pressure corrected to DFT's, to 45% of their starting temperature, and then to 300 K in a few ps. r²SCAN+rVV10 then relaxed each glass's atoms and volume at 0 K. Springs kept the hot anions from pairing. So fast a quench leaves more disorder than a real glass has, and the composition may really crystallise or unmix. VASP then calculated the cells in r²SCAN+rVV10 at one k-point, without spin. A cell counts as relaxed if no force is over 0.15 eV/Å. A learned potential proposes how the ions follow a strain or a field, and directions in which it slides are pinned. That can leave one cell's modulus a fifth too high. The moduli are Voigt's averages, an upper bound. Neighbours are counted within 1.32 times the cation's usual distance to its three nearest anions, and their means are over the cations. The mean bond length averages each kind of bond's median. The formation energy is from the elements' crystals and molecules, whose runs had their own cutoff and k-meshes, with no correction. The electrons' responses are plain r²SCAN's. The spectrum is of independent electrons on a finer mesh, with the empty bands raised by HSE06's shift. Tauc's line is fitted where α is 30,000 to 200,000 per cm, and no gap is given where it ends well below the cells' lowest transitions. The index is at 633 nm, from ε∞ in a finite field, with that spectrum's dispersion.", "check_against_measurements": {"summary": "Against measurements on dense films and bulk glasses of oxides and oxynitrides, this method's mean error, and its root-mean-square error in a change, were: density 1% low and 5% (45 cases); Young's modulus 18% low and 21% (29 cases); index 1% high and 3% (34 cases); dielectric constant κ 3% low and 37% (76 cases); Tauc gap 13% low and 23% (31 cases, and 1 with no value). Over amorphous materials of all sorts, they were 1% high and 2% for 50 bond lengths, and 1% high and 13% for 53 coordination numbers. No formation energy or thermal conductivity was compared.", "properties": {"density": {"bar": "met", "least_change_taken_as_resolved": "12%"}, "Young's modulus": {"bar": "missed, with an error in a change of 21% (23% among films), against a bar of 11% and 64% for predicting no change", "least_change_taken_as_resolved": "26%"}, "refractive index": {"bar": "missed, with an error in a change of 4.1% among films, against a bar of 3.5% and 19% for predicting no change", "least_change_taken_as_resolved": "7%"}, "dielectric constant κ": {"bar": "missed, with an error in a change of 37% (45% among films), against a bar of 15% and 90% for predicting no change", "least_change_taken_as_resolved": "57%"}, "Tauc gap": {"bar": "missed, with an error in a change of 23%, against a bar of 9% and 39% for predicting no change", "least_change_taken_as_resolved": "26%"}, "mean bond length": {"bar": "missed, with an error in a change of 2.7% among films, against a bar of 2% and 22% for predicting no change", "least_change_taken_as_resolved": "4%"}, "mean coordination number": {"bar": "missed, with an error in a change of 13% (15% among films), against a bar of 10% and 69% for predicting no change", "least_change_taken_as_resolved": "17%"}}}, "density_g_per_cm3": {"mean": 3.236, "standard_error": 0.016, "cells": 6}, "youngs_modulus_gpa": {"mean": 173.81, "standard_error": 3.499, "cells": 6}, "refractive_index": {"mean": 1.932, "standard_error": 0.004, "cells": 4}, "static_dielectric_constant": {"mean": 10.85, "standard_error": 0.073, "cells": 4}, "tauc_gap_ev": {"mean": 4.472, "standard_error": 0.12, "cells": 4}, "mean_coordination": {"mean": 4.492, "standard_error": 0.031, "cells": 6}, "mean_bond_length_angstrom": {"mean": 1.912, "standard_error": 0.005, "cells": 6}, "formation_energy_ev_per_atom": {"mean": -2.62, "standard_error": 0.008, "cells": 6}, "reuss_lower_bound_on_youngs_modulus_gpa": 160.772, "neighbours": {"Al": {"N": {"number": 1.788, "median_distance_angstrom": 1.871}, "O": {"number": 2.399, "median_distance_angstrom": 1.804}}, "N": {"Al": {"number": 3.207, "median_distance_angstrom": 1.871}, "Sc": {"number": 0.759, "median_distance_angstrom": 2.156}}, "O": {"Al": {"number": 2.31, "median_distance_angstrom": 1.804}, "Sc": {"number": 0.968, "median_distance_angstrom": 2.14}}, "Sc": {"N": {"number": 1.692, "median_distance_angstrom": 2.156}, "O": {"number": 4.019, "median_distance_angstrom": 2.14}}}, "spectrum": {"note": "Near and below the gap it includes the defect states that so fast a quench leaves.", "photon_energy_ev": [3.5, 4.0, 4.5, 5.0, 5.5, 6.0, 6.5, 7.0, 7.5], "epsilon_2": [0.0, 0.001, 0.048, 0.238, 0.703, 1.28, 1.879, 2.528, 2.985]}, "notes_on_the_results": {"remarks": ["HSE06's highest filled and lowest empty levels at Γ, which may be a defect's, lie 3.96, 4.64, 4.20, 3.82 eV apart in the cells. It puts the six levels on each side of the gap 1.12 eV further apart, on average, than r²SCAN does.", "Tauc's line is fitted to the cells' mean r²SCAN spectrum of independent electrons, raised by that much, where α is 30,000 to 200,000 cm⁻¹. α first reaches 10,000 cm⁻¹ at 4.70 eV and 100,000 cm⁻¹ at 5.65 eV.", "The cells' own indices are 1.932, 1.927, 1.927, 1.944, and those cells' mean density is 3.221 g/cm³."]}, "run_times": ["melt and quench on the learned potential PET-MAD-S 1.6 (with VASP's single points, to correct its pressure), 6 runs (98 to 100 atoms): 4,603 to 7,067 s each on 4 vCPUs (AMD EPYC, Intel Xeon).", "r²SCAN+rVV10 relaxation in VASP, 6 runs (98 to 100 atoms): 244 to 1,277 s each on 16 vCPUs (AMD EPYC).", "r²SCAN response to a field in VASP, 4 runs (98 to 100 atoms): 483 to 1,285 s each on 16 vCPUs (AMD EPYC, Intel Xeon).", "r²SCAN+rVV10 force constants in VASP, 4 runs (98 to 100 atoms): 429 to 625 s each on 16 vCPUs (AMD EPYC, Intel Xeon).", "r²SCAN+rVV10 elastic constants in VASP, 6 runs (98 to 100 atoms): 585 to 769 s each on 16 vCPUs (AMD EPYC, Intel Xeon).", "HSE06 levels in VASP, 4 runs (98 to 100 atoms): 104 to 190 s each on 16 vCPUs (AMD EPYC, Intel Xeon).", "r²SCAN optical spectrum in VASP, 4 runs (98 to 100 atoms): 395 to 563 s each on 16 vCPUs (AMD EPYC, Intel Xeon)."]}